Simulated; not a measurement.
{"material": "monolayer GeS on Ta₂Se", "family": "contacts to monolayer semiconductors", "design": {"channel": "GeS", "contact": "Ta2Se", "face": null}, "system": "monolayer GeS on Ta₂Se", "channel": "GeS", "contact": "Ta₂Se", "contact_structure": "tetragonal", "contact_face": "(001)", "method": "One unstrained sheet on a slab of the contact, relaxed in r²SCAN+rVV10 by our DFT code, with 0.1 eV of Gaussian smearing, from a structure that the learned potential PET-MAD had chosen and relaxed. The free sheet's HSE06 band edges, with spin–orbit shifts from r²SCAN in VASP, are placed by the electrostatic potential at the sheet's innermost atoms. The values are the cells' weighted mean.", "check_against_measurements": {"summary": "Against published spectra of 18 monolayers on clean conductors (such as those of Bruix et al.), hole barriers were 0.20 eV off (root mean square, and 0.64 at worst), and the change from one channel to another 0.13 eV off, while three monolayer transistors' electron barriers (Xing et al. and Liu et al.) were 0.16 to 0.63 eV under the calculated ones. The change from one contact to another is much less sure: in those spectra it was 0.23 eV off, no better than predicting no change (0.20), and in devices, mostly of thicker flakes that were calculated as one sheet, it was 0.34 eV off against 0.42, a gain that rests on one laboratory's series, with only 5 of 14 large calculated changes measured at half their size or more. One more measured contact gave no result, as its relaxation didn't settle. A later comparison, with one spectrum each of MoSSe, WSSe, PtTe₂, phosphorene, arsenene and PbI₂ (such as that of Sakano et al.), was worse: their hole barriers were 0.38 eV off (0.73 for phosphorene), and a change of channel 0.41 eV, against 0.73 for predicting none. Beyond those, only the dichalcogenides of Mo and W, PtSe₂, InSe and GaSe were compared. The other properties, the metallic compounds and most of the other contacts weren't.", "properties": {"electron barrier": {"bar": "missed, with an error of 0.23 eV in a change of contact in spectra, against 0.20 for predicting no change, though it met the bar in devices and, over all the spectra, for a change of channel", "least_change_taken_as_resolved": "0.45 eV"}, "hole barrier": {"bar": "missed, with an error of 0.23 eV in a change of contact in spectra, against 0.20 for predicting no change, though it met the bar in devices and, over all the spectra, for a change of channel", "least_change_taken_as_resolved": "0.45 eV"}}, "failed": {"a barrier's change between two contacts, against spectra": "an error in a change of 0.23 eV, against a bar of 0.40 and 0.20 for predicting no change, though it beat that against devices"}}, "limits": "This is an ideal, clean and static contact to an undoped sheet, unlike a metal that is evaporated straight onto one. The free sheet's edges are moved rigidly, which leaves out the contact's screening of the gap and the mixing of their states. Barriers read from transistors can be far lower. Only pure Fe, Co and Ni have spin, and no charge density wave is looked for, though a contact's free top layer can relax into one. The sheet can shift one thin slab's work function by up to about 0.3 eV.", "definitions": "The electron barrier is the sheet's conduction edge less the Fermi level, and the hole barrier the Fermi level less its valence edge. The spacing is between the two facing planes of atoms. The work of separation parts the two without letting either relax.", "free_sheet": {"structure": "puckered", "lattice_A": [3.532, 4.607], "ionisation_energy_eV": 5.555, "electron_affinity_eV": 3.155}, "values": {"electron_barrier_eV": 0.804, "hole_barrier_eV": 1.595, "work_function_of_slab_underside_eV": 3.809, "vacuum_level_change_on_adding_sheet_eV": 0.177, "rigid_work_of_separation_J_per_m2": 0.344, "spacing_between_outer_planes_A": 3.168}, "cells": [{"contact_thickness": "1 layer", "contact_strains": [0.0383, -0.0328], "area_A2": 113.91, "weight": 1, "values": {"electron_barrier_eV": 0.804, "hole_barrier_eV": 1.595, "work_function_of_slab_underside_eV": 3.809, "vacuum_level_change_on_adding_sheet_eV": 0.177, "rigid_work_of_separation_J_per_m2": 0.344, "spacing_between_outer_planes_A": 3.168}, "largest_force_eV_per_A": 0.025, "structure_from_learned_potential": {"cell_A": [[0.0, 4.607, 0.0], [-24.727, 0.0, 0.0], [0.0, 0.0, 27.08]], "symbols": ["Ge", "Ge", "S", "S", "Ge", "Ge", "S", "S", "Ge", "Ge", "S", "S", "Ge", "Ge", "S", "S", "Ge", "Ge", "S", "S", "Ge", "Ge", "S", "S", "Ge", "Ge", "S", "S", "Se", "Se", "Se", "Se", "Se", "Se", "Se", "Se", "Se", "Se", "Ta", "Ta", "Ta", "Ta", "Ta", "Ta", "Ta", "Ta", "Ta", "Ta", "Ta", "Ta", "Ta", "Ta", "Ta", "Ta", "Ta", "Ta", "Ta", "Ta", "Ta", "Ta", "Ta", "Ta", "Ta", "Ta", "Ta", "Ta", "Ta", "Ta", "Ta", "Ta", "Ta", "Ta", "Ta", "Ta", "Ta", "Ta", "Ta", "Ta", "Se", "Se", "Se", "Se", "Se", "Se", "Se", "Se", "Se", "Se"], "positions_A": [[-34.57, 3.185, 17.465], [-32.803, 5.493, 20.076], [-34.575, 3.883, 19.755], [-32.812, 6.177, 17.76], [-31.066, 3.201, 17.423], [-29.273, 5.523, 20.002], [-31.031, 3.893, 19.722], [-29.281, 6.203, 17.672], [-27.502, 3.208, 17.394], [-25.757, 5.516, 20.03], [-27.515, 3.903, 19.702], [-25.737, 6.2, 17.706], [-23.958, 3.203, 17.448], [-22.212, 5.5, 20.08], [-23.985, 3.896, 19.741], [-22.21, 6.183, 17.766], [-20.459, 3.201, 17.45], [-18.665, 5.513, 20.034], [-20.436, 3.895, 19.742], [-18.684, 6.197, 17.71], [-16.917, 3.206, 17.394], [-15.149, 5.522, 19.998], [-16.904, 3.901, 19.7], [-15.139, 6.202, 17.667], [-13.353, 3.202, 17.418], [-11.621, 5.496, 20.069], [-13.388, 3.894, 19.718], [-11.607, 6.179, 17.753], [-2.473, 2.302, 14.206], [0.0, 0.005, 14.207], [-7.415, 2.308, 14.211], [-4.944, 0.002, 14.211], [-12.364, 2.307, 14.211], [-9.889, 0.012, 14.196], [-17.307, 2.303, 14.207], [-14.834, 0.001, 14.211], [-22.253, 2.308, 14.21], [-19.779, 0.005, 14.205], [-2.475, -0.001, 12.974], [-0.003, 2.308, 12.974], [-7.422, 0.003, 12.975], [-4.948, 2.305, 12.978], [-12.365, 0.002, 12.974], [-9.894, 2.314, 12.969], [-17.313, -0.001, 12.973], [-14.839, 2.305, 12.979], [-22.258, 0.002, 12.976], [-19.784, 2.308, 12.973], [-2.473, 2.302, 11.36], [-0.002, 0.0, 11.364], [-7.418, 2.304, 11.364], [-4.944, -0.001, 11.368], [-12.364, 2.304, 11.363], [-9.891, 0.003, 11.361], [-17.309, 2.302, 11.36], [-14.838, -0.001, 11.368], [-22.255, 2.304, 11.365], [-19.78, 0.001, 11.364], [-2.473, 0.0, 9.826], [0.0, 2.303, 9.826], [-7.418, 0.0, 9.826], [-4.946, 2.303, 9.826], [-12.364, 0.0, 9.826], [-9.891, 2.303, 9.826], [-17.309, 0.0, 9.826], [-14.836, 2.303, 9.826], [-22.255, 0.0, 9.826], [-19.782, 2.303, 9.826], [-2.473, 2.303, 8.222], [0.0, 0.0, 8.222], [-7.418, 2.303, 8.222], [-4.946, 0.0, 8.222], [-12.364, 2.303, 8.222], [-9.891, 0.0, 8.222], [-17.309, 2.303, 8.222], [-14.836, 0.0, 8.222], [-22.255, 2.303, 8.222], [-19.782, 0.0, 8.222], [-2.473, 0.0, 7.0], [0.0, 2.303, 7.0], [-7.418, 0.0, 7.0], [-4.946, 2.303, 7.0], [-12.364, 0.0, 7.0], [-9.891, 2.303, 7.0], [-17.309, 0.0, 7.0], [-14.836, 2.303, 7.0], [-22.255, 0.0, 7.0], [-19.782, 2.303, 7.0]]}, "structure_after_dft": {"cell_A": [[0.0, 4.607, 0.0], [-24.727, 0.0, 0.0], [0.0, 0.0, 27.08]], "symbols": ["Ge", "Ge", "S", "S", "Ge", "Ge", "S", "S", "Ge", "Ge", "S", "S", "Ge", "Ge", "S", "S", "Ge", "Ge", "S", "S", "Ge", "Ge", "S", "S", "Ge", "Ge", "S", "S", "Se", "Se", "Se", "Se", "Se", "Se", "Se", "Se", "Se", "Se", "Ta", "Ta", "Ta", "Ta", "Ta", "Ta", "Ta", "Ta", "Ta", "Ta", "Ta", "Ta", "Ta", "Ta", "Ta", "Ta", "Ta", "Ta", "Ta", "Ta", "Ta", "Ta", "Ta", "Ta", "Ta", "Ta", "Ta", "Ta", "Ta", "Ta", "Ta", "Ta", "Ta", "Ta", "Ta", "Ta", "Ta", "Ta", "Ta", "Ta", "Se", "Se", "Se", "Se", "Se", "Se", "Se", "Se", "Se", "Se"], "positions_A": [[-34.572, 3.169, 17.425], [-32.805, 5.49, 20.02], [-34.575, 3.88, 19.732], [-32.808, 6.167, 17.714], [-31.067, 3.209, 17.394], [-29.275, 5.53, 19.958], [-31.028, 3.897, 19.708], [-29.274, 6.218, 17.635], [-27.502, 3.237, 17.384], [-25.743, 5.517, 19.977], [-27.514, 3.911, 19.702], [-25.744, 6.201, 17.66], [-23.95, 3.181, 17.409], [-22.211, 5.477, 20.034], [-23.989, 3.884, 19.719], [-22.211, 6.15, 17.731], [-20.47, 3.179, 17.412], [-18.678, 5.514, 19.981], [-20.433, 3.883, 19.72], [-18.677, 6.198, 17.664], [-16.922, 3.236, 17.384], [-15.146, 5.531, 19.956], [-16.907, 3.91, 19.702], [-15.147, 6.22, 17.633], [-13.356, 3.213, 17.392], [-11.616, 5.493, 20.016], [-13.393, 3.899, 19.706], [-11.613, 6.171, 17.708], [-2.474, 2.291, 14.224], [-0.004, 0.005, 14.233], [-7.418, 2.306, 14.23], [-4.944, -0.009, 14.241], [-12.365, 2.304, 14.229], [-9.892, 0.015, 14.226], [-17.308, 2.292, 14.224], [-14.838, -0.01, 14.242], [-22.255, 2.313, 14.234], [-19.779, 0.007, 14.232], [-2.475, -0.009, 12.994], [-0.001, 2.307, 12.993], [-7.416, 0.002, 12.997], [-4.945, 2.297, 12.998], [-12.366, 0.001, 12.997], [-9.891, 2.315, 12.989], [-17.307, -0.008, 12.995], [-14.837, 2.296, 12.999], [-22.255, 0.007, 12.999], [-19.781, 2.309, 12.992], [-2.473, 2.301, 11.376], [-0.001, 0.001, 11.38], [-7.417, 2.305, 11.38], [-4.945, -0.003, 11.382], [-12.365, 2.304, 11.379], [-9.891, 0.004, 11.378], [-17.308, 2.301, 11.377], [-14.837, -0.004, 11.382], [-22.255, 2.307, 11.381], [-19.781, 0.001, 11.379], [-2.473, 0.0, 9.853], [0.0, 2.303, 9.853], [-7.418, 0.0, 9.853], [-4.946, 2.303, 9.853], [-12.364, 0.0, 9.853], [-9.891, 2.303, 9.853], [-17.309, 0.0, 9.853], [-14.836, 2.303, 9.853], [-22.255, 0.0, 9.853], [-19.782, 2.303, 9.853], [-2.473, 2.303, 8.238], [0.0, 0.0, 8.238], [-7.418, 2.303, 8.238], [-4.946, 0.0, 8.238], [-12.364, 2.303, 8.238], [-9.891, 0.0, 8.238], [-17.309, 2.303, 8.238], [-14.836, 0.0, 8.238], [-22.255, 2.303, 8.238], [-19.782, 0.0, 8.238], [-2.473, 0.0, 7.0], [0.0, 2.303, 7.0], [-7.418, 0.0, 7.0], [-4.946, 2.303, 7.0], [-12.364, 0.0, 7.0], [-9.891, 2.303, 7.0], [-17.309, 0.0, 7.0], [-14.836, 2.303, 7.0], [-22.255, 0.0, 7.0], [-19.782, 2.303, 7.0]]}}], "run_times": ["starting structure from the learned potential PET-MAD (88 atoms): 43 s on 16 vCPUs (AMD EPYC).", "r²SCAN+rVV10 relaxation in our DFT code (88 atoms): 960 s on 16 vCPUs (AMD EPYC).", "r²SCAN+rVV10 single point in our DFT code (88 atoms): 139 s on 60 vCPUs (Intel Xeon).", "r²SCAN+rVV10 single points on the whole and its two parts in our DFT code (88 atoms): 333 s on 16 vCPUs (AMD EPYC)."]}